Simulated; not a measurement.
{"formula": "RaSrBr4", "space_group": "R-3m", "property": "spin–orbit splittings at the band edges", "method": {"name": "r²SCAN with spin–orbit coupling", "program": "dft", "known_error": "In our tests on 11 semiconductors with no atom heavier than tellurium, r²SCAN's split-off energies were typically 5% under the measured ones (in Carrier and Wei, arXiv:cond-mat/0403409), while its gaps are usually too narrow, and its spin splittings have had only one test against measurement (Sakano et al., arXiv:1205.3005)."}, "notes": ["The bands, and so the gap, were made self-consistent with spin–orbit coupling, with no atom moved.", "The crystal has an inversion, which with time reversal keeps every level twofold, so no band's spins are split.", "Coordinates of k are in the reciprocal axes of the conventional cell.", "The remaining notes are on the crystal's structure and ground state.", "Nearly all the compounds of Ra from which the hull is built are copies of like elements' compounds, so a missing competing phase is likelier than usual.", "The gap of a halide in r²SCAN+rVV10 is typically 25 to 35% too narrow, by our tests."], "structure": {"cell": {"a": 5.391, "c": 26.189}, "sites": [["Ra", "3a", 0, 0, 0], ["Sr", "3b", 0, 0, 0.5], ["Br", "6c", 0, 0, 0.1302], ["Br", "6c", 0, 0, 0.3802]], "relaxed_in": "r²SCAN+rVV10", "starting_structure": "a guess, made by putting other elements into another crystal's structure, with its cell estimated from like compounds, by learned potentials and a fit to DFT's volumes"}, "values": {"r²SCAN_gap_without_the_coupling_eV": 4.81, "r²SCAN_gap_with_the_coupling_eV": 4.79, "valence_top_at": "zone-boundary point k = (0, 0.5, 1)", "conduction_bottom_at": "Γ", "valence_spin_splitting_meV": 0, "valence_spin_splitting_coefficient_α_eV_Å": 0, "conduction_spin_splitting_meV": 0, "conduction_spin_splitting_coefficient_α_eV_Å": 0}, "ground_state": {"method": "r²SCAN+rVV10", "program": "dft", "energy_above_hull_meV_per_atom": 36, "magnetic_order": "none"}, "notes_on_the_results": {"notes": ["Without the coupling, neither edge is a threefold level that lies clear of the other bands, so no split-off energy is given."]}, "run_times": {"this_property": ["r²SCAN single point, 2 runs (6 atoms): 4 s (49 k-points) and 8 s (196 k-points) on 4 vCPUs (AMD EPYC).", "r²SCAN single point with band energies, 2 runs (6 atoms, 49 k-points): 4 s (bands at 8 k-points) and 5 s (bands at 36 k-points) on 4 vCPUs (AMD EPYC).", "r²SCAN+SOC single point with band energies (6 atoms, 49 k-points, with a search for the band edges over many further k-points): 43 s on 16 vCPUs (Intel Xeon).", "Together these used 13 vCPU-minutes."]}}